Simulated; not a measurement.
{"formula": "Hf3TaSb", "space_group": "C2/m", "property": "orbital make-up of the electronic states", "method": {"name": "r²SCAN, with Löwdin's projections of the states", "program": "our DFT code", "known_error": "In our tests on 61 crystals, our DFT code and VASP agreed within 0.05 eV on a centre and 1 point on a share nine times in ten, but another choice of orbitals often changes a share by 10 to 60% of itself, and typically moves a centre by 0.1 eV, or by 0.3 for an early metal's d and 0.7 for a metal's p."}, "notes": ["Our DFT code projects the states on free atoms' orbitals, made orthogonal by Löwdin's method, and our own script averages over energy, so counts and shares are approximate.", "A shell's centre is the mean energy of the middle 80% of its filled states, over all its element's atoms, and its marks are the means around their 10% and 90% points. Its count includes its share of the bonds, so a formally empty shell has one too.", "Energies are from the Fermi level, and states are counted down to −17 eV. A shell may have gaps between its marks, so its centre is a mean and needn't be a level. Weight in a distant band can pull a mark far out, and the centre too.", "Densities of states are of both spins, and are converged to about 5%, except beside narrow peaks and in dips. Those at the Fermi level are averaged over about 0.1 eV, so beside a steep edge they take in its tail.", "The rest of the states lies in shells that aren't named, such as most elements' outer s, or in no orbital, as between the atoms. Most metals' empty p shells aren't projected on, so their neighbours' counts and shares take in part of that weight.", "These states are calculated without spin–orbit coupling, which would split Hf 5d, Sb 5p and Ta 5d."], "values": {"filled_shells": {"Hf 5d": {"electrons_per_atom": 3.1, "centre_eV": -1.92, "lower_mark_eV": -5.1, "upper_mark_eV": -0.4}, "Ta 5d": {"electrons_per_atom": 4.0, "centre_eV": -1.61, "lower_mark_eV": -3.4, "upper_mark_eV": -0.4}, "Sb 5s": {"electrons_per_atom": 1.4, "centre_eV": -10.61, "lower_mark_eV": -11.7, "upper_mark_eV": -7.0}, "Sb 5p": {"electrons_per_atom": 3.6, "centre_eV": -3.91, "lower_mark_eV": -6.1, "upper_mark_eV": -1.4}}, "states_at_the_fermi_level_per_eV_per_atom": 0.76, "mean_states_per_eV_per_atom_in_ranges_from_the_fermi_level": {"−1.5 to 0 eV": 1.0, "−0.3 to 0 eV": 0.79, "0 to 0.3 eV": 0.77, "0 to 1.5 eV": 0.76}, "shares_at_the_fermi_level_percent": {"Hf 5d": 67, "Ta 5d": 20, "Sb 5p": 3, "Sb 5s": 1, "the rest": 9}, "states_at_the_fermi_level_per_eV_per_atom_of_its_element": {"Hf 5d": 0.86, "Ta 5d": 0.77, "Sb 5s": 0.028, "Sb 5p": 0.11}}, "structure": {"cell": {"a": 16.222, "b": 3.62, "c": 7.323, "beta": 103.32}, "sites": [["Hf", "4i", 0.0989, 0, 0.0423], ["Hf", "4i", 0.0998, 0, 0.5581], ["Hf", "4i", 0.2959, 0, 0.6604], ["Ta", "4i", 0.3002, 0, 0.1368], ["Sb", "4i", 0.4966, 0, 0.7477]], "relaxed_in": "r²SCAN", "starting_structure": "a calculated one from the Alexandria database"}, "ground_state": {"method": "r²SCAN", "program": "our DFT code", "energy_above_hull_meV_per_atom": 102, "magnetic_order": "none"}, "notes_on_the_results": {"notes": ["Within 1.5 eV of the Fermi level the density of states, per eV and atom and averaged over about 0.1 eV, is highest (1.44) at −1.00 eV. It stays above half of that from −2.93 to −0.73 eV, which reaches beyond those 1.5 eV. Within 1.5 eV of the Fermi level it is lowest (0.56) at +0.85 eV."]}, "run_times": {"this_property": ["Our DFT code, r²SCAN single point with density of states (10 atoms, 500 k-points, 3,249-point k-mesh for the density of states): 4.1 min on 16 vCPUs (Intel Xeon)."]}}